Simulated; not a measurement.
{"material": "Hf on ZnTe(110)", "family": "semiconductors under one contact", "design": {"semiconductor": "ZnTe", "face": "(110)", "contact": "Hf"}, "name": "Hf on ZnTe(110)", "semiconductor": "ZnTe", "semiconductor_face": "(110)", "contact": "Hf", "contact_structure": "hcp", "contact_space_group": "P6_3/mmc", "spin": "none, so any magnetic order is left out", "terminating_element": null, "segregated_element": null, "method": "Periodic cells of alternating semiconductor and contact, each with two interfaces and its own orientation of the contact, which takes the strain. The learned potential PET-MAD chose each cell's endings and arrangement. Our DFT code then relaxed all but the semiconductor's middle in r²SCAN (PAW, 480 eV). A barrier joins r²SCAN's Fermi level to the bulk's HSE06 band edges through the electrostatic potential in that middle, with spin–orbit coupling in the valence edge. It and the interface energy are means of the cell's two interfaces. The interface energy is against the bulk semiconductor and the strained contact, whose strain energy is the learned potential's, at the chemical potentials given, which are in the middle of any range that is left free, and against the pure element for any added atoms. That with no reservoir has each cell at the potentials that favour it least, of those that the two crystals allow. A relaxation has settled once its forces are under 0.12 eV/Å and the next step promises under 0.03 eV, or once they are under 0.35 eV/Å and two steps have gained under 0.03 eV.", "check_against_measurements": {"summary": "The calculated electron barriers were compared with 84 published values, for cleanly laid metals and a few silicides on 16 semiconductors, and their difference between two semiconductors under one contact was 0.42 eV off (root mean square), or 0.38 eV without two partly finished cases. Diamond, SiC, GaN and ZnO were then set aside, as their barriers had been 0.6 to 1.2 eV off in separate checks of changing the contact, and on the other eleven it was 0.30 eV off, against 0.58 eV for predicting none, with barriers that were 0.16 eV too low on average, and nearly 0.4 eV on ZnS, ZnTe and CdTe. The difference between two contacts on one III–V crystal was worse than predicting none, and so was that between two nitrides or other such compounds on Si or Ge. On Ge, counting a later comparison, six of the seven contacts that were calculated under 0.35 eV measure 0.49 to 0.60. The ordered alloys, InAs, GaSb, AlSb, AlP, BP, BAs, BeTe, CdSe, the polar faces of CdS, compound contacts on any of these but Si and Ge, hole barriers, interface energies and the effect of changing the face are unchecked.", "properties": {"electron barrier": {"bar": "missed, with an error in a change of 0.42 eV, against a bar of 0.40 and 1.50 for predicting no change, once two partly finished cases are counted", "least_change_taken_as_resolved": "0.45 eV"}}, "failed": {"a barrier's change between two contacts on one III–V crystal": "an error in a change of 0.22 eV, against a bar of 0.40 and 0.17 for predicting no change", "a barrier's change between two nitrides or other such compounds on Si or Ge": "an error in a change of 0.36 eV, against a bar of 0.40 and 0.26 for predicting no change"}}, "notes": ["every interface is clean and at 0 K; the search lets the outer 3 to 4 Å of each crystal mix, which for a reactive metal can take up most or all of the contact, as that may be only 11 Å thick", "the search is short and can miss the lowest arrangement, and the barriers have no image lowering or band bending", "the k-mesh is shifted to leave out the zone's centre, so states at a band's very edge aren't sampled; a negative barrier means that the Fermi level lies in the band, and its size is rough", "VASP supplied the band edges' small steps from the k-mesh to the true extrema, and the spin–orbit shift"], "caution": "Some of these results are doubtful; see the notes after them.", "electron_barrier_eV": 0.72, "hole_barrier_eV": 1.24, "hse06_band_gap_eV": 1.96, "interface_energy_J_per_m2": 0.44, "interface_energy_with_no_reservoir_J_per_m2": 0.59, "values_are": "means over the cells", "cells_without_a_result": 0, "barrier_standard_error_eV": 0.16, "barrier_standard_error_is": "from these cells' scatter", "chemical_potentials_against_the_elements_eV": {"Zn": -0.57, "Te": -0.57, "Hf": 0.0}, "cells": [{"contact_face": "(0001)", "contact_strains_percent": [4.0, -4.4], "area_angstrom2": 105.8, "formula": "Hf84Te50Zn45", "electron_barrier_eV": 0.87, "hole_barrier_eV": 1.09, "interface_energy_J_per_m2": 0.42, "rough_electron_barriers_at_the_semiconductors_upper_and_lower_faces_from_the_field_in_its_middle_eV": [0.79, 0.96], "k_mesh": [4, 2, 1], "largest_force_eV_per_angstrom": 0.057, "relaxation_settled": true, "thickest_mixed_layer_angstrom": 0.5, "contact_atoms": 84, "contact_atoms_over_3.6_angstrom_from_the_semiconductors": 58, "structure_from_the_learned_potential": {"lattice_angstrom": [[0.0, 6.115, 0.0], [-17.295, 0.0, 0.0], [-3.7, -2.911, 43.968]], "species": ["Hf", "Hf", "Hf", "Hf", "Hf", "Hf", "Hf", "Hf", "Hf", "Hf", "Hf", "Hf", "Hf", "Hf", "Hf", "Hf", "Hf", "Hf", "Hf", "Hf", "Te", "Hf", "Hf", "Hf", "Zn", "Te", "Zn", "Zn", "Te", "Te", "Te", "Te", "Te", "Zn", "Te", "Te", "Zn", "Zn", "Zn", "Zn", "Te", "Te", "Te", "Zn", "Zn", "Zn", "Te", "Te", "Te", "Te", "Te", "Zn", "Zn", "Zn", "Zn", "Te", "Te", "Te", "Te", "Zn", "Zn", "Zn", "Zn", "Te", "Te", "Te", "Te", "Zn", "Zn", "Zn", "Zn", "Te", "Te", "Te", "Te", "Zn", "Zn", "Zn", "Zn", "Te", "Te", "Te", "Te", "Zn", "Zn", "Zn", "Zn", "Te", "Te", "Te", "Te", "Zn", "Zn", "Zn", "Zn", "Te", "Zn", "Zn", "Zn", "Zn", "Te", "Te", "Te", "Te", "Zn", "Zn", "Zn", "Zn", "Te", "Te", "Te", "Te", "Te", "Hf", "Te", "Zn", "Te", "Zn", "Te", "Hf", "Hf", "Hf", "Hf", "Hf", "Hf", "Hf", "Hf", "Hf", "Hf", "Hf", "Hf", "Hf", "Hf", "Hf", "Hf", "Hf", "Hf", "Hf", "Hf", "Hf", "Hf", "Hf", "Hf", "Hf", "Hf", "Hf", "Hf", "Hf", "Hf", "Hf", "Hf", "Hf", "Hf", "Hf", "Hf", "Hf", "Hf", "Hf", "Hf", "Hf", "Hf", "Hf", "Hf", "Hf", "Hf", "Hf", "Hf", "Hf", "Hf", "Hf", "Hf", "Hf", "Hf", "Hf", "Hf", "Hf", "Hf", "Hf", "Hf"], "cartesian_positions_angstrom": [[-15.271, 4.149, -16.882], [-12.447, 5.643, -16.878], [-12.452, 2.578, -16.857], [-6.662, 2.582, -16.803], [-3.811, 4.172, -16.83], [-9.58, 4.081, -16.815], [-3.785, 1.118, -16.821], [-9.582, 1.067, -16.818], [-0.911, 5.691, -16.834], [-0.928, 2.604, -16.792], [-6.746, 5.652, -16.668], [-15.399, 1.097, -16.74], [-17.042, 4.162, -14.523], [-11.455, 1.011, -14.411], [-11.488, 4.115, -14.394], [-2.711, 5.723, -14.378], [-5.49, 4.064, -14.335], [-14.218, 2.657, -14.358], [-14.211, 5.694, -14.36], [-5.448, 1.093, -14.324], [-8.714, 5.584, -14.282], [-8.418, 2.529, -14.302], [-2.661, 2.75, -14.27], [-17.181, 1.071, -14.175], [-1.188, 4.789, -12.23], [-10.525, 2.465, -12.165], [-4.179, 5.29, -12.123], [-12.51, 5.468, -12.126], [-6.574, 2.402, -12.087], [-15.215, 1.332, -11.993], [-2.034, 1.301, -11.879], [-17.299, 4.453, -9.848], [-8.635, 4.942, -9.832], [-15.088, 2.964, -9.779], [-12.972, 4.588, -9.693], [-4.292, 4.536, -9.625], [-2.162, 2.972, -9.57], [-10.634, 3.332, -9.528], [-6.651, 3.324, -9.508], [-17.276, 6.026, -7.622], [-15.155, 1.5, -7.592], [-10.807, 1.57, -7.587], [-6.501, 1.563, -7.572], [-8.656, 6.128, -7.537], [-12.961, 0.039, -7.533], [-4.354, 0.038, -7.516], [-2.135, 1.432, -7.507], [-12.971, 4.586, -5.405], [-8.647, 4.586, -5.405], [-4.324, 4.586, -5.405], [0.0, 4.586, -5.405], [-10.809, 3.057, -5.405], [-6.486, 3.057, -5.405], [-2.162, 3.057, -5.405], [-15.133, 3.057, -5.405], [-10.809, 1.529, -3.243], [-6.486, 1.529, -3.243], [-2.162, 1.529, -3.243], [-15.133, 1.529, -3.243], [-8.647, 0.0, -3.243], [-4.324, 0.0, -3.243], [0.0, 0.0, -3.243], [-12.971, 0.0, -3.243], [-8.647, 4.586, -1.081], [-4.324, 4.586, -1.081], [0.0, 4.586, -1.081], [-12.971, 4.586, -1.081], [-6.486, 3.057, -1.081], [-2.162, 3.057, -1.081], [-15.133, 3.057, -1.081], [-10.809, 3.057, -1.081], [-6.486, 1.529, 1.081], [-2.162, 1.529, 1.081], [-15.133, 1.529, 1.081], [-10.809, 1.529, 1.081], [-4.324, 0.0, 1.081], [0.0, 0.0, 1.081], [-12.971, 0.0, 1.081], [-8.647, 0.0, 1.081], [-4.324, 4.586, 3.243], [0.0, 4.586, 3.243], [-12.971, 4.586, 3.243], [-8.647, 4.586, 3.243], [-2.162, 3.057, 3.243], [-15.133, 3.057, 3.243], [-10.809, 3.057, 3.243], [-6.486, 3.057, 3.243], [-2.162, 1.529, 5.405], [-15.133, 1.529, 5.405], [-10.809, 1.529, 5.405], [-6.486, 1.529, 5.405], [0.0, 0.0, 5.405], [-12.971, 0.0, 5.405], [-8.647, 0.0, 5.405], [-4.324, 0.0, 5.405], [-12.925, 4.472, 7.476], [-15.138, 3.075, 7.486], [-10.733, 3.044, 7.551], [-2.206, 3.065, 7.564], [-6.479, 3.058, 7.566], [-0.016, 4.551, 7.581], [-4.34, 4.63, 7.607], [-8.641, 4.639, 7.638], [-15.02, 1.388, 9.506], [-12.905, 5.952, 9.535], [-4.497, 0.214, 9.624], [-8.495, 0.239, 9.652], [-0.042, 0.009, 9.686], [-2.196, 1.539, 9.77], [-10.886, 1.529, 9.802], [-6.493, 1.862, 9.872], [-13.092, 4.454, 11.971], [-0.259, 4.452, 12.04], [-13.503, 1.412, 12.086], [-4.594, 5.403, 12.234], [-2.412, 2.494, 12.244], [-8.517, 5.665, 12.314], [-10.546, 2.287, 12.369], [-16.341, 1.345, 12.647], [-15.126, 4.334, 14.114], [-6.438, 5.803, 14.47], [-6.448, 2.728, 14.495], [-12.264, 5.897, 14.51], [-3.515, 1.148, 14.503], [-3.457, 4.198, 14.504], [-12.196, 2.757, 14.529], [-9.328, 4.138, 14.539], [-0.736, 2.771, 14.573], [-0.676, 5.84, 14.583], [-9.323, 1.2, 14.598], [-14.812, 1.287, 14.918], [-13.444, 4.3, 16.826], [-4.643, 2.716, 16.939], [-7.508, 4.256, 16.936], [-7.481, 1.21, 16.965], [-10.382, 5.742, 16.972], [-4.642, 5.768, 16.961], [-1.761, 1.238, 17.015], [-16.21, 2.813, 17.034], [-16.199, 5.798, 17.038], [-1.764, 4.286, 17.042], [-10.378, 2.736, 17.055], [-13.101, 1.228, 17.213], [-15.025, 4.289, 19.524], [-15.069, 1.231, 19.568], [-0.642, 5.813, 19.574], [-3.541, 4.27, 19.554], [-0.646, 2.757, 19.571], [-3.542, 1.213, 19.544], [-6.408, 5.797, 19.544], [-9.26, 4.265, 19.575], [-6.404, 2.742, 19.545], [-9.291, 1.2, 19.557], [-12.134, 5.78, 19.588], [-12.146, 2.77, 19.614], [-13.254, 4.271, 22.077], [-13.257, 1.218, 22.101], [-16.14, 5.808, 22.072], [-1.739, 4.282, 22.085], [-16.14, 2.751, 22.065], [-1.737, 1.224, 22.065], [-4.615, 5.807, 22.074], [-7.489, 4.278, 22.079], [-4.613, 2.748, 22.067], [-7.495, 1.221, 22.077], [-10.365, 5.799, 22.094], [-10.373, 2.741, 22.118], [-15.036, 4.274, 24.567], [-15.046, 1.21, 24.587], [-0.639, 5.805, 24.585], [-3.515, 4.288, 24.612], [-0.642, 2.762, 24.578], [-3.522, 1.226, 24.578], [-6.399, 5.819, 24.608], [-9.278, 4.263, 24.621], [-6.399, 2.763, 24.593], [-9.286, 1.225, 24.611], [-12.176, 5.793, 24.603], [-12.151, 2.735, 24.701]]}, "structure_relaxed_in_r2scan": {"lattice_angstrom": [[0.0, 6.115, 0.0], [-17.295, 0.0, 0.0], [-3.681, -2.933, 43.995]], "species": ["Hf", "Hf", "Hf", "Hf", "Hf", "Hf", "Hf", "Hf", "Hf", "Hf", "Hf", "Hf", "Hf", "Hf", "Hf", "Hf", "Hf", "Hf", "Hf", "Hf", "Te", "Hf", "Hf", "Hf", "Zn", "Te", "Zn", "Zn", "Te", "Te", "Te", "Te", "Te", "Zn", "Te", "Te", "Zn", "Zn", "Zn", "Zn", "Te", "Te", "Te", "Zn", "Zn", "Zn", "Te", "Te", "Te", "Te", "Te", "Zn", "Zn", "Zn", "Zn", "Te", "Te", "Te", "Te", "Zn", "Zn", "Zn", "Zn", "Te", "Te", "Te", "Te", "Zn", "Zn", "Zn", "Zn", "Te", "Te", "Te", "Te", "Zn", "Zn", "Zn", "Zn", "Te", "Te", "Te", "Te", "Zn", "Zn", "Zn", "Zn", "Te", "Te", "Te", "Te", "Zn", "Zn", "Zn", "Zn", "Te", "Zn", "Zn", "Zn", "Zn", "Te", "Te", "Te", "Te", "Zn", "Zn", "Zn", "Zn", "Te", "Te", "Te", "Te", "Te", "Hf", "Te", "Zn", "Te", "Zn", "Te", "Hf", "Hf", "Hf", "Hf", "Hf", "Hf", "Hf", "Hf", "Hf", "Hf", "Hf", "Hf", "Hf", "Hf", "Hf", "Hf", "Hf", "Hf", "Hf", "Hf", "Hf", "Hf", "Hf", "Hf", "Hf", "Hf", "Hf", "Hf", "Hf", "Hf", "Hf", "Hf", "Hf", "Hf", "Hf", "Hf", "Hf", "Hf", "Hf", "Hf", "Hf", "Hf", "Hf", "Hf", "Hf", "Hf", "Hf", "Hf", "Hf", "Hf", "Hf", "Hf", "Hf", "Hf", "Hf", "Hf", "Hf", "Hf", "Hf", "Hf"], "cartesian_positions_angstrom": [[-15.28, 4.155, -16.837], [-12.425, 5.658, -16.88], [-12.541, 2.59, -16.82], [-6.589, 2.612, -16.834], [-3.737, 4.211, -16.799], [-9.616, 4.111, -16.847], [-3.737, 1.143, -16.809], [-9.61, 1.1, -16.851], [-0.903, 5.714, -16.807], [-0.932, 2.61, -16.79], [-6.788, 5.683, -16.656], [-15.362, 1.13, -16.717], [-17.09, 4.162, -14.517], [-11.431, 1.005, -14.409], [-11.464, 4.148, -14.399], [-2.752, 5.757, -14.334], [-5.535, 4.124, -14.37], [-14.258, 2.69, -14.266], [-14.195, 5.701, -14.398], [-5.487, 1.095, -14.369], [-8.684, 5.599, -14.281], [-8.405, 2.548, -14.34], [-2.697, 2.752, -14.28], [-17.08, 1.091, -14.174], [-1.399, 4.642, -12.213], [-10.506, 2.477, -12.166], [-4.169, 5.236, -12.095], [-12.608, 5.37, -12.153], [-6.568, 2.473, -12.116], [-15.136, 1.208, -11.95], [-1.845, 1.334, -11.914], [-17.284, 4.46, -9.895], [-8.636, 4.942, -9.813], [-15.089, 2.949, -9.823], [-12.972, 4.565, -9.678], [-4.3, 4.538, -9.583], [-2.141, 2.999, -9.577], [-10.637, 3.327, -9.539], [-6.649, 3.321, -9.519], [-17.274, 6.009, -7.662], [-15.16, 1.504, -7.596], [-10.802, 1.565, -7.578], [-6.505, 1.564, -7.563], [-8.655, 6.128, -7.539], [-12.971, 0.041, -7.556], [-4.353, 0.053, -7.519], [-2.129, 1.437, -7.512], [-12.971, 4.586, -5.405], [-8.647, 4.586, -5.405], [-4.324, 4.586, -5.405], [0.0, 4.586, -5.405], [-10.809, 3.057, -5.405], [-6.486, 3.057, -5.405], [-2.162, 3.057, -5.405], [-15.133, 3.057, -5.405], [-10.809, 1.529, -3.243], [-6.486, 1.529, -3.243], [-2.162, 1.529, -3.243], [-15.133, 1.529, -3.243], [-8.647, 0.0, -3.243], [-4.324, 0.0, -3.243], [0.0, 0.0, -3.243], [-12.971, 0.0, -3.243], [-8.647, 4.586, -1.081], [-4.324, 4.586, -1.081], [0.0, 4.586, -1.081], [-12.971, 4.586, -1.081], [-6.486, 3.057, -1.081], [-2.162, 3.057, -1.081], [-15.133, 3.057, -1.081], [-10.809, 3.057, -1.081], [-6.486, 1.529, 1.081], [-2.162, 1.529, 1.081], [-15.133, 1.529, 1.081], [-10.809, 1.529, 1.081], [-4.324, 0.0, 1.081], [0.0, 0.0, 1.081], [-12.971, 0.0, 1.081], [-8.647, 0.0, 1.081], [-4.324, 4.586, 3.243], [0.0, 4.586, 3.243], [-12.971, 4.586, 3.243], [-8.647, 4.586, 3.243], [-2.162, 3.057, 3.243], [-15.133, 3.057, 3.243], [-10.809, 3.057, 3.243], [-6.486, 3.057, 3.243], [-2.162, 1.529, 5.405], [-15.133, 1.529, 5.405], [-10.809, 1.529, 5.405], [-6.486, 1.529, 5.405], [0.0, 0.0, 5.405], [-12.971, 0.0, 5.405], [-8.647, 0.0, 5.405], [-4.324, 0.0, 5.405], [-12.917, 4.497, 7.488], [-15.127, 3.082, 7.504], [-10.735, 3.036, 7.585], [-2.205, 3.061, 7.589], [-6.486, 3.061, 7.568], [-0.018, 4.557, 7.576], [-4.344, 4.627, 7.594], [-8.636, 4.646, 7.636], [-15.033, 1.429, 9.538], [-12.918, 5.972, 9.576], [-4.52, 0.211, 9.615], [-8.488, 0.237, 9.678], [-0.025, 0.022, 9.701], [-2.219, 1.525, 9.766], [-10.855, 1.539, 9.833], [-6.494, 1.88, 9.865], [-12.998, 4.426, 12.009], [-0.288, 4.362, 11.961], [-13.504, 1.366, 12.152], [-4.599, 5.34, 12.211], [-2.462, 2.524, 12.225], [-8.401, 5.577, 12.308], [-10.538, 2.33, 12.375], [-16.309, 1.222, 12.69], [-15.11, 4.34, 14.148], [-6.402, 5.86, 14.465], [-6.49, 2.738, 14.384], [-12.248, 5.889, 14.557], [-3.548, 1.157, 14.504], [-3.468, 4.216, 14.502], [-12.184, 2.768, 14.585], [-9.359, 4.132, 14.524], [-0.756, 2.752, 14.53], [-0.764, 5.811, 14.533], [-9.336, 1.196, 14.571], [-14.79, 1.288, 14.967], [-13.529, 4.318, 16.829], [-4.699, 2.721, 16.857], [-7.456, 4.264, 16.888], [-7.462, 1.231, 16.93], [-10.347, 5.715, 16.965], [-4.595, 5.786, 16.941], [-1.748, 1.238, 17.0], [-16.269, 2.854, 16.98], [-16.275, 5.764, 16.979], [-1.8, 4.276, 17.012], [-10.301, 2.728, 17.034], [-12.996, 1.246, 17.21], [-15.014, 4.288, 19.521], [-15.108, 1.235, 19.473], [-0.711, 5.805, 19.568], [-3.587, 4.265, 19.553], [-0.68, 2.757, 19.574], [-3.573, 1.225, 19.531], [-6.436, 5.801, 19.546], [-9.26, 4.271, 19.581], [-6.437, 2.746, 19.531], [-9.32, 1.202, 19.564], [-12.122, 5.772, 19.598], [-12.133, 2.797, 19.616], [-13.196, 4.274, 22.097], [-13.23, 1.218, 22.084], [-16.102, 5.812, 22.052], [-1.706, 4.279, 22.107], [-16.093, 2.745, 22.062], [-1.712, 1.226, 22.089], [-4.58, 5.81, 22.075], [-7.438, 4.281, 22.086], [-4.575, 2.747, 22.056], [-7.459, 1.223, 22.078], [-10.317, 5.801, 22.111], [-10.321, 2.742, 22.136], [-15.075, 4.276, 24.582], [-15.087, 1.204, 24.589], [-0.682, 5.803, 24.607], [-3.557, 4.291, 24.625], [-0.676, 2.764, 24.602], [-3.56, 1.229, 24.59], [-6.433, 5.823, 24.625], [-9.286, 4.248, 24.631], [-6.419, 2.763, 24.613], [-9.295, 1.24, 24.643], [-12.21, 5.799, 24.637], [-12.175, 2.736, 24.705]]}}, {"contact_face": "(10-11)", "contact_strains_percent": [0.1, -4.3], "area_angstrom2": 105.8, "formula": "Hf73Te57Zn55", "electron_barrier_eV": 0.56, "hole_barrier_eV": 1.4, "interface_energy_J_per_m2": 0.45, "rough_electron_barriers_at_the_semiconductors_upper_and_lower_faces_from_the_field_in_its_middle_eV": [0.7, 0.43], "k_mesh": [4, 2, 1], "largest_force_eV_per_angstrom": 0.093, "relaxation_settled": true, "thickest_mixed_layer_angstrom": 2.4, "contact_atoms": 73, "contact_atoms_over_3.6_angstrom_from_the_semiconductors": 45, "structure_from_the_learned_potential": {"lattice_angstrom": [[4.324, 6.115, 0.0], [-12.971, 6.115, 0.0], [4.547, -3.682, 45.407]], "species": ["Hf", "Hf", "Hf", "Hf", "Hf", "Hf", "Hf", "Hf", "Hf", "Hf", "Hf", "Hf", "Hf", "Hf", "Hf", "Hf", "Hf", "Hf", "Hf", "Hf", "Hf", "Hf", "Hf", "Hf", "Zn", "Te", "Zn", "Te", "Zn", "Te", "Zn", "Te", "Te", "Hf", "Te", "Te", "Zn", "Te", "Zn", "Te", "Zn", "Zn", "Te", "Zn", "Te", "Te", "Zn", "Te", "Zn", "Zn", "Zn", "Te", "Te", "Te", "Te", "Zn", "Zn", "Zn", "Te", "Te", "Te", "Te", "Zn", "Zn", "Zn", "Zn", "Te", "Te", "Te", "Te", "Zn", "Zn", "Zn", "Zn", "Te", "Te", "Te", "Te", "Zn", "Zn", "Zn", "Zn", "Te", "Te", "Te", "Te", "Zn", "Zn", "Zn", "Zn", "Te", "Te", "Te", "Te", "Zn", "Zn", "Zn", "Zn", "Te", "Te", "Te", "Te", "Zn", "Zn", "Zn", "Zn", "Te", "Zn", "Te", "Te", "Zn", "Te", "Zn", "Zn", "Zn", "Zn", "Zn", "Te", "Zn", "Te", "Te", "Te", "Zn", "Te", "Te", "Zn", "Te", "Zn", "Te", "Hf", "Te", "Te", "Zn", "Zn", "Te", "Te", "Zn", "Hf", "Hf", "Hf", "Hf", "Hf", "Hf", "Hf", "Hf", "Zn", "Hf", "Hf", "Hf", "Hf", "Hf", "Hf", "Hf", "Hf", "Hf", "Hf", "Hf", "Hf", "Hf", "Hf", "Hf", "Hf", "Hf", "Hf", "Hf", "Hf", "Hf", "Hf", "Hf", "Hf", "Hf", "Hf", "Hf", "Hf", "Hf", "Hf", "Hf", "Hf", "Hf", "Hf", "Hf", "Hf", "Hf", "Hf", "Hf"], "cartesian_positions_angstrom": [[1.1, 2.983, -19.4], [-6.113, 9.09, -19.356], [-11.152, 6.036, -19.338], [-4.704, 2.998, -19.272], [-5.407, 5.997, -19.265], [0.362, 6.071, -19.265], [-9.006, 8.236, -19.021], [-1.778, 2.14, -18.981], [3.256, 5.197, -18.98], [-3.22, 8.245, -18.916], [-8.266, 5.138, -18.899], [-2.485, 5.209, -18.891], [-7.0, 7.283, -16.912], [-0.391, 4.102, -16.91], [0.347, 1.183, -16.905], [-7.656, 10.373, -16.878], [-1.208, 7.255, -16.71], [-10.487, 9.435, -16.631], [-4.849, 9.411, -16.587], [-3.327, 3.306, -16.559], [-4.146, 6.43, -16.518], [-9.795, 6.354, -16.48], [1.674, 6.416, -16.454], [-6.24, 4.221, -16.515], [-1.435, 2.268, -14.784], [-8.455, 8.421, -14.698], [-2.873, 8.254, -14.651], [3.779, 5.58, -14.593], [-11.546, 7.952, -14.458], [-0.252, 5.398, -14.389], [-5.54, 7.725, -14.359], [-8.281, 4.806, -14.286], [-4.279, 4.817, -14.106], [0.004, 8.147, -13.99], [-2.19, 1.735, -11.932], [-10.862, 7.506, -11.905], [4.198, 6.108, -11.896], [-2.15, 7.856, -11.899], [-8.578, 6.079, -11.882], [-6.372, 7.561, -11.808], [-0.019, 6.22, -11.722], [-4.192, 6.137, -11.706], [-8.7, 10.638, -9.814], [-10.826, 9.092, -9.756], [0.022, 4.579, -9.742], [-8.656, 4.605, -9.717], [-6.474, 9.2, -9.711], [-4.277, 4.594, -9.637], [-2.155, 3.085, -9.634], [-6.476, 3.15, -9.632], [-8.642, 12.165, -7.587], [-10.836, 7.624, -7.586], [-6.499, 7.661, -7.582], [-2.148, 7.646, -7.576], [-2.134, 1.498, -7.57], [0.013, 6.12, -7.532], [-8.655, 6.128, -7.531], [-4.329, 6.159, -7.496], [-8.647, 4.586, -5.405], [-4.324, 4.586, -5.405], [-8.647, 10.701, -5.405], [0.0, 4.586, -5.405], [-6.486, 9.172, -5.405], [-6.486, 3.057, -5.405], [2.162, 3.057, -5.405], [-2.162, 3.057, -5.405], [-6.486, 7.643, -3.243], [-2.162, 7.643, -3.243], [-10.809, 7.643, -3.243], [-2.162, 1.529, -3.243], [-8.647, 6.115, -3.243], [-4.324, 6.115, -3.243], [-12.971, 6.115, -3.243], [0.0, 6.115, -3.243], [-8.647, 4.586, -1.081], [-4.324, 4.586, -1.081], [-8.647, 10.701, -1.081], [0.0, 4.586, -1.081], [-6.486, 9.172, -1.081], [-6.486, 3.057, -1.081], [-10.809, 9.172, -1.081], [-2.162, 3.057, -1.081], [-6.486, 7.643, 1.081], [-2.162, 7.643, 1.081], [-10.809, 7.643, 1.081], [-2.162, 1.529, 1.081], [-8.647, 6.115, 1.081], [-4.324, 6.115, 1.081], [-12.971, 6.115, 1.081], [0.0, 6.115, 1.081], [-8.647, 4.586, 3.243], [-4.324, 4.586, 3.243], [-8.647, 10.701, 3.243], [0.0, 4.586, 3.243], [-6.486, 9.172, 3.243], [-6.486, 3.057, 3.243], [-10.809, 9.172, 3.243], [-2.162, 3.057, 3.243], [-6.486, 7.643, 5.405], [-2.162, 7.643, 5.405], [-10.809, 7.643, 5.405], [-2.162, 1.529, 5.405], [-8.647, 6.115, 5.405], [-4.324, 6.115, 5.405], [-12.971, 6.115, 5.405], [0.0, 6.115, 5.405], [-8.641, 10.629, 7.532], [-6.468, 3.076, 7.527], [-8.645, 4.582, 7.554], [-0.0, 4.548, 7.559], [-2.187, 3.058, 7.56], [-4.329, 4.619, 7.583], [-6.451, 9.14, 7.588], [-10.829, 9.085, 7.627], [0.179, 0.323, 9.213], [-8.779, 6.215, 9.606], [-4.354, 6.246, 9.667], [-2.111, 7.624, 9.668], [0.012, 6.045, 9.703], [-2.134, 1.431, 9.713], [-6.572, 7.694, 9.84], [-10.796, 7.812, 9.929], [-6.406, 3.245, 11.595], [-8.66, 4.559, 11.692], [-4.166, 4.598, 11.739], [-2.114, 2.967, 11.814], [0.098, 4.504, 11.922], [-6.417, 9.074, 12.153], [-7.969, 10.906, 13.611], [2.087, 4.751, 14.037], [-2.04, 8.378, 14.07], [-6.228, 7.146, 14.104], [-0.958, 5.468, 14.162], [-9.268, 4.928, 14.23], [-2.477, 1.582, 14.246], [-10.309, 8.02, 14.271], [-3.736, 5.037, 14.335], [-8.292, 6.909, 16.213], [-1.671, 3.622, 16.247], [-7.53, 3.807, 16.235], [-2.401, 6.633, 16.285], [-9.008, 9.947, 16.309], [-11.128, 5.913, 16.364], [-6.106, 9.028, 16.398], [-4.585, 2.865, 16.448], [-0.932, 0.633, 16.466], [0.614, 5.846, 16.55], [-5.325, 5.91, 16.599], [1.202, 2.868, 16.614], [-4.016, 7.998, 18.514], [-9.055, 4.931, 18.62], [-3.277, 4.903, 18.663], [-2.544, 1.915, 18.675], [-9.816, 7.937, 18.668], [2.5, 4.899, 18.743], [0.322, 0.977, 18.938], [-6.883, 7.145, 18.94], [-1.063, 7.14, 18.968], [-0.374, 4.097, 18.999], [-7.565, 10.201, 18.98], [-6.15, 4.035, 18.988], [1.606, 3.022, 21.159], [0.897, 6.092, 21.151], [-4.151, 3.033, 21.152], [-4.877, 6.108, 21.092], [-5.594, 9.167, 21.109], [-10.648, 6.106, 21.153], [-1.257, 2.179, 21.499], [-1.984, 5.243, 21.502], [-2.713, 8.295, 21.449], [-7.756, 5.274, 21.47], [-8.472, 8.326, 21.473], [-9.184, 11.375, 21.507], [0.028, 4.212, 23.616], [-0.697, 7.292, 23.601], [-5.736, 4.226, 23.553], [-6.46, 7.308, 23.581], [-7.186, 10.344, 23.613], [0.742, 1.169, 23.659], [-2.849, 3.364, 23.985], [-3.58, 6.438, 23.936], [-4.294, 9.502, 23.929], [-9.339, 6.467, 23.959], [-10.055, 9.507, 23.977], [2.19, 6.435, 23.975]]}, "structure_relaxed_in_r2scan": {"lattice_angstrom": [[4.324, 6.115, 0.0], [-12.971, 6.115, 0.0], [4.529, -3.675, 45.348]], "species": ["Hf", "Hf", "Hf", "Hf", "Hf", "Hf", "Hf", "Hf", "Hf", "Hf", "Hf", "Hf", "Hf", "Hf", "Hf", "Hf", "Hf", "Hf", "Hf", "Hf", "Hf", "Hf", "Hf", "Hf", "Zn", "Te", "Zn", "Te", "Zn", "Te", "Zn", "Te", "Te", "Hf", "Te", "Te", "Zn", "Te", "Zn", "Te", "Zn", "Zn", "Te", "Zn", "Te", "Te", "Zn", "Te", "Zn", "Zn", "Zn", "Te", "Te", "Te", "Te", "Zn", "Zn", "Zn", "Te", "Te", "Te", "Te", "Zn", "Zn", "Zn", "Zn", "Te", "Te", "Te", "Te", "Zn", "Zn", "Zn", "Zn", "Te", "Te", "Te", "Te", "Zn", "Zn", "Zn", "Zn", "Te", "Te", "Te", "Te", "Zn", "Zn", "Zn", "Zn", "Te", "Te", "Te", "Te", "Zn", "Zn", "Zn", "Zn", "Te", "Te", "Te", "Te", "Zn", "Zn", "Zn", "Zn", "Te", "Zn", "Te", "Te", "Zn", "Te", "Zn", "Zn", "Zn", "Zn", "Zn", "Te", "Zn", "Te", "Te", "Te", "Zn", "Te", "Te", "Zn", "Te", "Zn", "Te", "Hf", "Te", "Te", "Zn", "Zn", "Te", "Te", "Zn", "Hf", "Hf", "Hf", "Hf", "Hf", "Hf", "Hf", "Hf", "Zn", "Hf", "Hf", "Hf", "Hf", "Hf", "Hf", "Hf", "Hf", "Hf", "Hf", "Hf", "Hf", "Hf", "Hf", "Hf", "Hf", "Hf", "Hf", "Hf", "Hf", "Hf", "Hf", "Hf", "Hf", "Hf", "Hf", "Hf", "Hf", "Hf", "Hf", "Hf", "Hf", "Hf", "Hf", "Hf", "Hf", "Hf", "Hf", "Hf"], "cartesian_positions_angstrom": [[1.102, 2.966, -19.372], [-6.097, 9.108, -19.383], [-11.135, 6.023, -19.325], [-4.727, 2.999, -19.265], [-5.407, 6.005, -19.293], [0.36, 6.065, -19.233], [-9.02, 8.208, -19.026], [-1.803, 2.11, -18.981], [3.235, 5.184, -18.952], [-3.251, 8.218, -18.94], [-8.259, 5.104, -18.899], [-2.516, 5.193, -18.924], [-6.958, 7.316, -16.979], [-0.374, 4.11, -16.936], [0.331, 1.179, -16.903], [-7.62, 10.385, -16.892], [-1.23, 7.27, -16.701], [-10.48, 9.413, -16.635], [-4.829, 9.384, -16.592], [-3.348, 3.314, -16.554], [-4.144, 6.401, -16.54], [-9.755, 6.322, -16.492], [1.655, 6.389, -16.384], [-6.26, 4.288, -16.459], [-1.418, 2.284, -14.773], [-8.416, 8.386, -14.734], [-2.878, 8.208, -14.628], [3.786, 5.556, -14.584], [-11.606, 8.014, -14.469], [-0.282, 5.395, -14.362], [-5.531, 7.656, -14.421], [-8.329, 4.726, -14.222], [-4.277, 4.816, -14.08], [0.027, 8.142, -14.014], [-2.161, 1.754, -11.908], [-10.847, 7.537, -11.923], [4.213, 6.144, -11.925], [-2.185, 7.864, -11.876], [-8.565, 6.113, -11.905], [-6.338, 7.555, -11.83], [-0.033, 6.271, -11.73], [-4.167, 6.105, -11.695], [-8.684, 10.649, -9.82], [-10.825, 9.105, -9.791], [0.02, 4.601, -9.749], [-8.663, 4.624, -9.712], [-6.464, 9.19, -9.759], [-4.287, 4.579, -9.599], [-2.156, 3.083, -9.643], [-6.497, 3.152, -9.644], [-8.638, 12.166, -7.618], [-10.836, 7.641, -7.582], [-6.501, 7.671, -7.574], [-2.145, 7.651, -7.557], [-2.129, 1.502, -7.548], [0.017, 6.119, -7.562], [-8.662, 6.136, -7.553], [-4.331, 6.17, -7.511], [-8.647, 4.586, -5.405], [-4.324, 4.586, -5.405], [-8.647, 10.701, -5.405], [0.0, 4.586, -5.405], [-6.486, 9.172, -5.405], [-6.486, 3.057, -5.405], [2.162, 3.057, -5.405], [-2.162, 3.057, -5.405], [-6.486, 7.643, -3.243], [-2.162, 7.643, -3.243], [-10.809, 7.643, -3.243], [-2.162, 1.529, -3.243], [-8.647, 6.115, -3.243], [-4.324, 6.115, -3.243], [-12.971, 6.115, -3.243], [0.0, 6.115, -3.243], [-8.647, 4.586, -1.081], [-4.324, 4.586, -1.081], [-8.647, 10.701, -1.081], [0.0, 4.586, -1.081], [-6.486, 9.172, -1.081], [-6.486, 3.057, -1.081], [-10.809, 9.172, -1.081], [-2.162, 3.057, -1.081], [-6.486, 7.643, 1.081], [-2.162, 7.643, 1.081], [-10.809, 7.643, 1.081], [-2.162, 1.529, 1.081], [-8.647, 6.115, 1.081], [-4.324, 6.115, 1.081], [-12.971, 6.115, 1.081], [0.0, 6.115, 1.081], [-8.647, 4.586, 3.243], [-4.324, 4.586, 3.243], [-8.647, 10.701, 3.243], [0.0, 4.586, 3.243], [-6.486, 9.172, 3.243], [-6.486, 3.057, 3.243], [-10.809, 9.172, 3.243], [-2.162, 3.057, 3.243], [-6.486, 7.643, 5.405], [-2.162, 7.643, 5.405], [-10.809, 7.643, 5.405], [-2.162, 1.529, 5.405], [-8.647, 6.115, 5.405], [-4.324, 6.115, 5.405], [-12.971, 6.115, 5.405], [0.0, 6.115, 5.405], [-8.642, 10.632, 7.521], [-6.469, 3.076, 7.552], [-8.644, 4.586, 7.546], [-0.006, 4.56, 7.559], [-2.195, 3.068, 7.578], [-4.333, 4.629, 7.582], [-6.447, 9.134, 7.619], [-10.839, 9.091, 7.643], [0.156, 0.328, 9.226], [-8.766, 6.206, 9.629], [-4.366, 6.246, 9.715], [-2.128, 7.638, 9.682], [-0.016, 6.044, 9.747], [-2.15, 1.437, 9.696], [-6.577, 7.705, 9.844], [-10.794, 7.801, 9.913], [-6.447, 3.25, 11.656], [-8.702, 4.56, 11.706], [-4.204, 4.589, 11.761], [-2.141, 2.959, 11.84], [0.067, 4.499, 11.923], [-6.502, 9.115, 12.21], [-8.038, 11.006, 13.547], [2.092, 4.767, 14.015], [-2.031, 8.335, 14.102], [-6.2, 7.197, 14.1], [-0.94, 5.441, 14.209], [-9.259, 4.978, 14.237], [-2.44, 1.61, 14.231], [-10.282, 8.024, 14.296], [-3.752, 5.004, 14.35], [-8.261, 6.925, 16.218], [-1.638, 3.585, 16.282], [-7.562, 3.788, 16.246], [-2.447, 6.582, 16.283], [-8.993, 9.993, 16.327], [-11.072, 5.854, 16.336], [-6.09, 8.984, 16.472], [-4.583, 2.894, 16.492], [-0.885, 0.638, 16.432], [0.636, 5.853, 16.548], [-5.353, 5.857, 16.625], [1.237, 2.874, 16.633], [-3.96, 7.993, 18.582], [-9.024, 4.955, 18.615], [-3.25, 4.907, 18.672], [-2.538, 1.919, 18.662], [-9.783, 7.948, 18.688], [2.521, 4.91, 18.754], [0.35, 0.963, 18.88], [-6.858, 7.141, 18.961], [-1.064, 7.134, 18.967], [-0.338, 4.086, 19.004], [-7.544, 10.198, 19.021], [-6.128, 4.045, 18.996], [1.613, 3.017, 21.117], [0.895, 6.095, 21.118], [-4.136, 3.031, 21.139], [-4.886, 6.102, 21.08], [-5.587, 9.17, 21.09], [-10.644, 6.128, 21.129], [-1.24, 2.184, 21.478], [-1.988, 5.254, 21.496], [-2.712, 8.292, 21.44], [-7.761, 5.278, 21.482], [-8.47, 8.316, 21.474], [-9.167, 11.379, 21.505], [0.019, 4.211, 23.562], [-0.711, 7.302, 23.56], [-5.747, 4.229, 23.503], [-6.464, 7.31, 23.555], [-7.19, 10.347, 23.565], [0.735, 1.161, 23.601], [-2.862, 3.364, 23.959], [-3.594, 6.435, 23.911], [-4.305, 9.492, 23.916], [-9.334, 6.463, 23.955], [-10.059, 9.5, 23.952], [2.167, 6.428, 23.936]]}}], "notes_on_the_results": {"notes": ["in cell 1 the two interfaces together are rich in the semiconductor's anions, as the search could choose among a face's endings and add atoms; a real contact with fewer to draw on could have another barrier", "in 1 of its 2 cells the two crystals have mixed, so the interface isn't abrupt: the barrier there is that of the mixed layer found, and not of the contact's own crystal and face, and the interface energy includes the heat of that reaction, as far as this thin cell and short search let it go", "the search could add or remove atoms at the chemical potentials given, as if from a reservoir, and the interface energy includes what that gained; had the two crystals been their only source, with pure elements left over, the same cells would give 0.59 J/m², or less if those elements reacted in turn", "the calculated gap is 0.2 to 0.4 eV narrower than the measured one"]}, "run_times": ["structure search with the learned potential PET-MAD, 2 runs (179 to 185 atoms): 809 to 870 s each on 16 vCPUs (AMD EPYC).", "r²SCAN relaxation in our DFT code, 2 runs (179 to 185 atoms): 251 to 586 s each on 60 vCPUs (AMD EPYC, Intel Xeon).", "r²SCAN single point in our DFT code (179 atoms): 2,103 s on 60 vCPUs (Intel Xeon).", "r²SCAN single point in our DFT code (185 atoms): 281 s on 60 vCPUs (AMD EPYC)."]}